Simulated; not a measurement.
{"material": "HfSe₂ on BiClTe", "family": "stacked monolayers of unlike semiconductors", "design": {"first": "BiClTe", "second": "HfSe2"}, "what": "The band offsets of one monolayer on another. The barrier for an electron is the second sheet's conduction edge less the first's, and for a hole the first's valence edge less the second's. Where a sheet's two faces are of different elements, the one named last faces the other sheet. A polar sheet's free structure may be given either way up. No sheet's stability was tested. Structures are Cartesian, in Å.", "method": "The programs are VASP 6.6.1 (our patched build r9) and our DFT code, both without spin polarisation. Each free sheet is relaxed in r²SCAN+rVV10 in VASP, within its structure type, after a rough relaxation in PBEsol. Its band edges against the vacuum are from HSE06 in VASP, plus a shift by spin–orbit coupling. Its r²SCAN edges, which are given for comparison, are also VASP's, without the coupling. For BiClTe, the spin–orbit shift is the difference between HSE06's bands with and without the coupling, in our DFT code. That sheet's bands are then interpolated onto a finer k-mesh, with the help of r²SCAN's bands with the coupling, also from our DFT code. The rise in the vacuum level across BiClTe is from HSE06 in VASP, plus what the coupling adds to it in our DFT code's HSE06. For HfSe₂, the spin–orbit shift is from r²SCAN in VASP. A slightly strained common cell gives the spacing, the binding and the dipole that joining makes, which is added to the offsets. The stack is relaxed in r²SCAN+rVV10 in VASP, with no dipole correction. Its binding and dipole are from single points in r²SCAN+rVV10 in our DFT code, with a dipole correction and without spin–orbit coupling. The common cell stands for a twisted or incommensurate stack, on which the spacing and binding depend. The sheets' mixing of states and screening of each other are left out, as are excitons, and an alloy is one ordered cell. The check against measurements used only VASP, with spin–orbit shifts from r²SCAN, so the steps in our DFT code are untested against measurement.", "check_against_measurements": {"summary": "No barrier for electrons was scored against a measurement in this family. Five between dichalcogenides of Mo, W or Pt were missed by 0.07 eV on average (Baranowski 2017, Li 2021, Catanzaro 2023, Zhao 2024, Zhang 2025). The one that was found for another sheet, from MoS₂ into BN, is converted from two measurements for holes that disagree (Xing 2020, Huberich 2026), and the calculation is 1.3 eV under their mean. The barrier for holes failed its check, mostly through doubtful measurements that it missed by up to 2.8 eV, as from WSe₂ into SnS₂ (Zribi 2019). It was 0.4 to 0.5 eV too small into BN from three dichalcogenides (Ulstrup 2019, Sushko 2020, Magorrian 2022), and 0.4 too large from MoSe₂ into PbI₂ (Xiao 2020). From WS₂ into GaS it is 0.97 eV, against 0.58 for stoichiometric GaS and 0.92 for a sulphur-poor film (Lu 2021). The least change below is a guess from those misses. No binding energy was checked.", "properties": {"barrier for electrons": {"bar": "unchecked", "least_change_taken_as_resolved": "0.6 eV"}}, "failed": {"barrier for holes": "an error in a change of 1.12 eV, against a bar of 0.35 and 1.07 for predicting no change, mostly through three doubtful measurements among nine"}}, "caution": "Some of these results are doubtful; see the notes after them.", "first": {"name": "BiClTe", "formula": "BiTeCl", "structure_type": "octahedra, like CdI₂", "edges_against_the_facing_vacuum_eV": {"r2SCAN": {"valence": -6.131, "conduction": -3.958}, "HSE06": {"valence": -6.347, "conduction": -3.876}, "HSE06_with_spin_orbit_shift": {"valence": -5.883, "conduction": -4.546}}, "edges_in_this_cell's_zone": ["Γ", "Γ"], "gap_eV": 1.337, "least_direct_gap_eV": 1.337, "vacuum_rise_from_far_to_facing_side_eV": -1.3, "before_relaxing": {"symbols": ["Cl", "Bi", "Te"], "cell": [[3.7752, 0.0, 0.0], [-1.8876, 3.269419, 0.0], [0.0, 0.0, 17.550974]], "positions": [[0.0, 2.179613, 7.0], [0.0, 0.0, 8.489593], [1.8876, 1.089806, 10.550974]]}, "relaxed": {"symbols": ["Cl", "Bi", "Te"], "cell": [[4.247868, 0.0, 0.0], [-2.123934, 3.678762, 0.0], [0.0, 0.0, 17.38931]], "positions": [[-0.0, 2.452508, 7.0], [-0.0, 0.0, 8.623537], [2.123934, 1.226254, 10.38931]]}}, "second": {"name": "HfSe2", "formula": "HfSe2", "structure_type": "octahedra, like CdI₂", "edges_against_the_facing_vacuum_eV": {"r2SCAN": {"valence": -5.887, "conduction": -4.928}, "HSE06": {"valence": -6.115, "conduction": -4.794}, "HSE06_with_spin_orbit_shift": {"valence": -5.924, "conduction": -4.792}}, "edges_in_this_cell's_zone": ["Γ", "M"], "gap_eV": 1.132, "least_direct_gap_eV": 2.052, "vacuum_rise_from_far_to_facing_side_eV": -0.0, "before_relaxing": {"symbols": ["Se", "Hf", "Se"], "cell": [[3.861, 0.0, 0.0], [-1.9305, 3.343724, 0.0], [0.0, 0.0, 17.046895]], "positions": [[-0.0, 2.229149, 7.0], [0.0, 0.0, 8.523448], [1.9305, 1.114575, 10.046895]]}, "relaxed": {"symbols": ["Se", "Hf", "Se"], "cell": [[3.752469, 0.0, 0.0], [-1.876235, 3.249734, 0.0], [0.0, 0.0, 17.114778]], "positions": [[-0.0, 2.166489, 7.0], [-0.0, 0.0, 8.557389], [1.876235, 1.083245, 10.114778]]}}, "alignment": "type I, with both carriers lowest in HfSe₂", "barriers_from_first_into_second_eV": {"electron": -0.178, "hole": -0.027}, "stack": {"principal_strains": [[0.0101, 0.0101], [-0.0098, -0.0098]], "spacing_A": 3.566, "rigid_binding_meV_per_A2": 12.43, "rise_of_second_sheet_by_the_dipole_eV": 0.068, "before_relaxing": {"symbols": ["Cl", "Bi", "Te", "Cl", "Bi", "Te", "Cl", "Bi", "Te", "Se", "Hf", "Se", "Se", "Hf", "Se", "Se", "Hf", "Se", "Se", "Hf", "Se"], "cell": [[7.431597, 0.0, 0.0], [-3.715799, 6.435951, 0.0], [0.0, 0.0, 23.933088]], "positions": [[2.477199, 4.290634, 7.0], [-0.0, 4.290634, 8.623537], [1.238599, 2.145317, 10.38931], [2.477199, 0.0, 7.0], [0.0, 0.0, 8.623537], [-2.477199, 4.290634, 10.38931], [-1.2386, 2.145317, 7.0], [3.715799, 2.145317, 8.623537], [4.954398, 0.0, 10.38931], [0.309999, 2.315317, 16.933088], [-1.547899, 3.387975, 15.375699], [5.883698, 1.242658, 13.81831], [4.025798, 2.315317, 16.933088], [2.167899, 3.387975, 15.375699], [2.167899, 1.242658, 13.81831], [-1.5479, 5.533292, 16.933088], [0.31, 0.17, 15.375699], [4.025798, 4.460633, 13.81831], [2.167899, 5.533292, 16.933088], [4.025799, 0.17, 15.375699], [0.31, 4.460633, 13.81831]]}, "relaxed": {"symbols": ["Cl", "Bi", "Te", "Cl", "Bi", "Te", "Cl", "Bi", "Te", "Se", "Hf", "Se", "Se", "Hf", "Se", "Se", "Hf", "Se", "Se", "Hf", "Se"], "cell": [[7.431597, 0.0, 0.0], [-3.715799, 6.435951, 0.0], [0.0, 0.0, 24.072939]], "positions": [[2.480192, 4.289008, 7.0], [0.000525, 4.290772, 8.605048], [1.232551, 2.150522, 10.359985], [2.477457, 0.003606, 7.000019], [-0.000519, 0.000843, 8.606733], [-2.468479, 4.290215, 10.354104], [6.190017, 2.143603, 7.000052], [3.716156, 2.144579, 8.606142], [4.952151, -0.004618, 10.362155], [0.310036, 2.315934, 17.072939], [-1.547167, 3.388462, 15.500043], [5.88631, 1.246541, 13.922625], [4.026329, 2.314876, 17.07146], [2.165715, 3.387745, 15.499781], [2.171811, 1.238337, 13.927242], [-1.546801, 5.533273, 17.071919], [0.309829, 0.171125, 15.498427], [4.019153, 4.461072, 13.934546], [2.166969, 5.53375, 17.072484], [4.02709, 0.168833, 15.500509], [0.308655, 4.459128, 13.9155]]}}, "notes_on_the_results": {"warnings": ["One barrier is too near zero for this method to settle the type of alignment."]}, "run_times": ["HSE06 bands of a free sheet in our DFT code, on 12×12 k-points (3 atoms): 20 s on 16 vCPUs (Intel Xeon).", "HSE06 bands of a free sheet with spin–orbit coupling in our DFT code, on 12×12 k-points (3 atoms): 348 s on 16 vCPUs (Intel Xeon).", "r²SCAN bands of a free sheet with spin–orbit coupling in our DFT code, on 24×24 k-points (3 atoms): 67 s on 16 vCPUs (AMD EPYC).", "single point in r²SCAN+rVV10, in our DFT code, 3 runs (9 to 21 atoms): 9 to 27 s each on 8 vCPUs (AMD EPYC, Intel Xeon)."]}